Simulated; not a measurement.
{"formula": "KAlF4", "space_group": "P2_1/m", "property": "elastic stiffness", "method": {"name": "r²SCAN, from the stresses under strains of about 1% with the atoms relaxed, at 0 K", "program": "dft", "known_error": "In our tests of r²SCAN on semiconductors and insulators without moments, the bulk modulus was typically 6% from the measured one (167 crystals), and the shear modulus 4%, mostly too high (57)."}, "notes": ["The constants are the independent ones, in Voigt's notation, with x along a and y in the plane of a and b.", "The first three moduli are a polycrystal's, as Hill's means of Reuss's and Voigt's bounds, and they give the sound speeds and the Debye temperature. The hydrostatic bulk modulus is a single crystal's, in the limit of zero pressure. The minimum conductivity is Cahill's estimate of what vibrations alone would carry in the same solid fully disordered, at high temperature, and isn't the crystal's.", "An elastically stable crystal can still have unstable vibrations.", "The remaining notes are on the crystal's structure and ground state.", "The gap of a halide in r²SCAN is typically 25 to 35% too narrow, by our tests."], "caution": "Some of these results are doubtful; see the notes after them.", "values": {"bulk_modulus_GPa": 46.2, "shear_modulus_GPa": 25.8, "young_modulus_GPa": 65.2, "poisson_ratio": 0.26, "elastically_stable": true, "elastic_constants_GPa": {"C11": 61.8, "C12": 28.5, "C13": 35.3, "C22": 135, "C23": -0.6, "C33": 97.8, "C44": 41.2, "C55": 12.4, "C66": 42.4, "C15": 4.9, "C25": 9.6, "C35": -16.7, "C46": 0.5}, "density_g_per_cm3": 2.89, "hydrostatic_bulk_modulus_GPa": 45.6, "bulk_modulus_bounds_GPa": [45.6, 46.8], "shear_modulus_bounds_GPa": [16.9, 34.6], "universal_anisotropy_index": 5.3, "bulk_over_shear_modulus": 1.79, "young_moduli_along_x_y_z_GPa": [34.0, 117, 45.8], "linear_compressibilities_along_x_y_z_per_TPa": [9.55, 5.29, 7.1], "longitudinal_sound_speed_km_per_s": 5.28, "transverse_sound_speed_km_per_s": 2.99, "mean_sound_speed_km_per_s": 3.32, "debye_temperature_K": 414, "minimum_lattice_thermal_conductivity_W_per_m_K": 1.1}, "structure": {"cell": {"a": 6.411, "b": 7.239, "c": 7.344, "beta": 106.63}, "sites": [["K", "2e", 0.4458, 0.25, 0.3619], ["K", "2e", 0.4629, 0.25, 0.8643], ["Al", "2a", 0, 0, 0], ["Al", "2c", 0, 0, 0.5], ["F", "2e", 0.9471, 0.25, 0.9624], ["F", "2e", 0.9549, 0.25, 0.5138], ["F", "4f", 0.0052, 0.0266, 0.2513], ["F", "4f", 0.2841, 0.0333, 0.5768], ["F", "4f", 0.2822, 0.039, 0.064]], "relaxed_in": "r²SCAN", "starting_structure": "a measured one from the Crystallography Open Database"}, "ground_state": {"method": "r²SCAN", "program": "dft", "energy_above_hull_meV_per_atom": 0, "magnetic_order": "none"}, "notes_on_the_results": {"notes": ["The crystal is so anisotropic that its polycrystal's shear modulus, and what follows from that, is only a rough guide."]}, "run_times": {"this_property": ["r²SCAN relaxation in a fixed cell for the elastic constants, 9 runs (24 atoms, 60 k-points): from 15 s to 24 s (both of those: 5 steps) on 16 vCPUs (AMD EPYC), summing to 2.9 min."]}}